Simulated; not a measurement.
{"series": "Mo adatoms on Co(0001), with a quarter monolayer of an adsorbate", "what_changes": "the adsorbate", "about": "These values are gathered from the members' own records, and the series may have further members that aren't given here. A pair of members is compared in the methods that have both. The methods disagree on it if two put it in opposite orders, each by more than any stated margin, and it's otherwise too close to tell if one is within that margin. Signs are counted likewise. A percentage is null where the mean size is within the margin. Agreement between methods doesn't show that they're right.", "quantities": [{"quantity": "barrier for hopping, in the easiest direction, in eV", "methods_and_checks": [{"for": ["none"], "about": "Plane-wave PAW in the DFT code. Sites and paths were searched on a learned potential that was corrected to each member's first method, and were converged in every semilocal one, while any hybrid's values are single points. A barrier for hopping is the highest saddle on the lowest route that was found from the adatom's lowest site to a copy of it, less that site's energy. On flat faces, mostly of metals, r²SCAN+rVV10's barriers have a median error of 26% against 87 measurements, which misses our mark of 20%."}, {"for": ["S"], "about": "Plane-wave PAW in the DFT code. Sites and paths were searched on a learned potential that was corrected to each member's first method, and were converged in every semilocal one, while any hybrid's values are single points. A barrier for hopping is the highest saddle on the lowest route that was found from the adatom's lowest site to a copy of it, less that site's energy. On flat faces, mostly of metals, r²SCAN+rVV10's barriers have a median error of 26% against 87 measurements, which misses our mark of 20%. No strained, capped, alloyed or partly covered metal was among them."}], "members": [{"member": "none", "note": "Its own record lists a doubt.", "RPBE": 0.306, "r²SCAN+rVV10": 0.231}, {"member": "S", "RPBE": 0.726, "r²SCAN+rVV10": 0.935}], "agreement": {"margin": 0.02, "r²SCAN+rVV10 against RPBE": {"on_each_member's_sign": {"agree": 2, "disagree": 0}, "on_each_pair's_order": {"agree": 1, "disagree": 0}, "mean_difference": 0.067, "mean_absolute_difference_as_percent_of_the_mean_size": 27.5, "mean_absolute_difference_in_changes_between_members_as_percent_of_their_mean_size": 67.6}}}, {"quantity": "adsorption energy, in eV", "methods_and_checks": ["Plane-wave PAW in the DFT code. Sites and paths were searched on a learned potential that was corrected to each member's first method, and were converged in every semilocal one, while any hybrid's values are single points. An adsorption energy is from the clean slab and the free atom, and is negative where the atom binds. Against 26 measured adsorption energies of metal atoms, nearly all on metals, r²SCAN+rVV10's median error is 26% (0.53 eV; always guessing the measured median gives 15%), and it binds too strongly in 21. That misses our mark of 10%."], "members": [{"member": "none", "note": "Its own record lists a doubt.", "RPBE": -3.409, "r²SCAN+rVV10": -3.387}, {"member": "C", "note": "Its own record lists a doubt, and the adatom is only metastable on the surface. A rearranged structure has an adsorption energy of -6.57 eV in RPBE.", "RPBE": -5.285, "r²SCAN+rVV10": -6.101}, {"member": "N", "note": "Its own record lists a doubt, and the adatom is only metastable on the surface. A rearranged structure has an adsorption energy of -5.24 eV in RPBE.", "RPBE": -4.891, "r²SCAN+rVV10": -5.81}, {"member": "O", "note": "Its own record lists a doubt, and the adatom is only metastable on the surface. A rearranged structure has an adsorption energy of -5.84 eV in RPBE.", "RPBE": -4.781, "r²SCAN+rVV10": -4.764}, {"member": "S", "RPBE": -4.615, "r²SCAN+rVV10": -5.101}, {"member": "I", "note": "Its own record lists a doubt, and the adatom is only metastable on the surface.", "RPBE": -3.577, "r²SCAN+rVV10": -3.718}], "agreement": {"margin": 0.02, "r²SCAN+rVV10 against RPBE": {"on_each_member's_sign": {"agree": 6, "disagree": 0}, "on_each_pair's_order": {"agree": 14, "disagree": 1}, "mean_difference": -0.387, "mean_absolute_difference_as_percent_of_the_mean_size": 9.0, "mean_absolute_difference_in_changes_between_members_as_percent_of_their_mean_size": 56.0}}}]}